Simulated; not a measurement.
{"series": "Ca in elemental metals, on the host's site", "what_changes": "the host", "about": "These values are gathered from the members' own records, and the series may have further members that aren't given here. A pair of members is compared in the methods that have both. The methods disagree on it if two put it in opposite orders, each by more than any stated margin, and it's otherwise too close to tell if one is within that margin. Signs are counted likewise. A percentage is null where the mean size is within the margin. Agreement between methods doesn't show that they're right.", "quantities": [{"quantity": "the solution energy from the guest's element, with the replaced atom going to its own pure element, in eV", "methods_and_checks": [{"for": ["Al", "Ti", "Cu", "Zr", "Nb", "Mo", "Ru", "Rh", "Ag", "Ta", "W", "β-W", "Re", "Os", "Ir", "Au"], "about": "Calculated in the DFT code at 0 K, at r²SCAN's structures, which began from a learned potential's search. The other methods are single points. These solution energies haven't been checked against measurements."}, {"for": ["V", "Co", "fcc Co", "Ni", "Pd", "Pt"], "about": "The other methods are single points. These solution energies haven't been checked against measurements."}], "members": [{"member": "Al", "r²SCAN": 0.64, "PBEsol": 0.31, "RPBE": 0.51, "optB86b-vdW": 0.18}, {"member": "Ti", "r²SCAN": 2.13, "PBEsol": 1.98, "RPBE": 2.04, "optB86b-vdW": 1.9}, {"member": "V"}, {"member": "Co"}, {"member": "fcc Co"}, {"member": "Ni"}, {"member": "Cu", "r²SCAN": 1.4, "PBEsol": 1.33, "RPBE": 1.15, "optB86b-vdW": 1.02}, {"member": "Zr", "r²SCAN": 1.07, "PBEsol": 1.0, "RPBE": 1.06, "optB86b-vdW": 0.94}, {"member": "Nb", "r²SCAN": 2.67, "PBEsol": 2.61, "RPBE": 2.62, "optB86b-vdW": 2.48}, {"member": "Mo", "r²SCAN": 2.82, "PBEsol": 2.55, "RPBE": 2.78, "optB86b-vdW": 2.38}, {"member": "Ru", "r²SCAN": 2.59, "PBEsol": 2.66, "RPBE": 2.65, "optB86b-vdW": 2.4}, {"member": "Rh", "r²SCAN": 0.37, "PBEsol": 0.65, "RPBE": 0.56, "optB86b-vdW": 0.33}, {"member": "Pd"}, {"member": "Ag", "r²SCAN": -0.45, "PBEsol": -0.68, "RPBE": -0.54, "optB86b-vdW": -0.73}, {"member": "Ta", "note": "Its own record lists a doubt.", "r²SCAN": 3.27, "PBEsol": 3.15, "RPBE": 3.15, "optB86b-vdW": 3.0}, {"member": "W", "r²SCAN": 3.56, "PBEsol": 3.09, "RPBE": 3.42, "optB86b-vdW": 2.89}, {"member": "β-W", "r²SCAN": 3.95, "PBEsol": 3.68, "RPBE": 3.86, "optB86b-vdW": 3.49}, {"member": "Re", "note": "Its own record lists a doubt.", "r²SCAN": 4.09, "PBEsol": 4.04, "RPBE": 4.11, "optB86b-vdW": 3.78}, {"member": "Os", "r²SCAN": 3.33, "PBEsol": 3.32, "RPBE": 3.39, "optB86b-vdW": 2.98}, {"member": "Ir", "r²SCAN": 0.62, "PBEsol": 0.69, "RPBE": 0.78, "optB86b-vdW": 0.41}, {"member": "Pt"}, {"member": "Au", "r²SCAN": -2.05, "PBEsol": -1.99, "RPBE": -1.88, "optB86b-vdW": -2.14}]}, {"quantity": "the migration barrier of the guest and a vacancy as a pair, along the easiest direction, in eV", "methods_and_checks": [{"for": ["Al", "Ti", "Cu", "Zr", "Nb", "Mo", "Ru", "Rh", "Ag", "Ta", "W", "β-W", "Re", "Os", "Ir", "Au"], "about": "Calculated in the DFT code at 0 K, at r²SCAN's structures, which began from a learned potential's search. The other methods are single points. In metals, solutes' activation energies by vacancies were on average 6% off the measured ones, and their differences 74%. That misses our mark for the differences."}, {"for": ["V", "Co", "fcc Co", "Ni", "Pd", "Pt"], "about": "The other methods are single points. In metals, solutes' activation energies by vacancies were on average 6% off the measured ones, and their differences 74%. That misses our mark for the differences."}], "members": [{"member": "Al", "r²SCAN": 0.72, "PBEsol": 0.58, "RPBE": 0.57, "optB86b-vdW": 0.51}, {"member": "Ti", "note": "Its own record lists a doubt.", "r²SCAN": 0.88, "PBEsol": 0.9, "RPBE": 0.89, "optB86b-vdW": 0.88}, {"member": "V"}, {"member": "Co"}, {"member": "fcc Co"}, {"member": "Ni"}, {"member": "Cu", "r²SCAN": 0.95, "PBEsol": 0.95, "RPBE": 0.78, "optB86b-vdW": 0.83}, {"member": "Zr", "r²SCAN": 0.82, "PBEsol": 0.7, "RPBE": 0.76, "optB86b-vdW": 0.71}, {"member": "Nb", "r²SCAN": 0.97, "PBEsol": 0.96, "RPBE": 0.88, "optB86b-vdW": 0.93}, {"member": "Mo", "r²SCAN": 1.64, "PBEsol": 1.53, "RPBE": 1.49, "optB86b-vdW": 1.46}, {"member": "Ru", "r²SCAN": 2.32, "PBEsol": 2.4, "RPBE": 2.13, "optB86b-vdW": 2.27}, {"member": "Rh", "r²SCAN": 1.8, "PBEsol": 1.99, "RPBE": 1.67, "optB86b-vdW": 1.82}, {"member": "Pd"}, {"member": "Ag", "r²SCAN": 0.56, "PBEsol": 0.66, "RPBE": 0.48, "optB86b-vdW": 0.59}, {"member": "Ta", "note": "Its own record lists a doubt.", "r²SCAN": 0.99, "PBEsol": 1.04, "RPBE": 0.92, "optB86b-vdW": 1.0}, {"member": "W", "r²SCAN": 2.04, "PBEsol": 1.93, "RPBE": 1.84, "optB86b-vdW": 1.88}, {"member": "β-W", "r²SCAN": 4.23, "PBEsol": 4.03, "RPBE": 3.98, "optB86b-vdW": 3.94}, {"member": "Re", "note": "Its own record lists a doubt.", "r²SCAN": 1.88, "PBEsol": 1.95, "RPBE": 1.78, "optB86b-vdW": 1.86}, {"member": "Os", "r²SCAN": 3.05, "PBEsol": 3.1, "RPBE": 2.84, "optB86b-vdW": 2.94}, {"member": "Ir", "r²SCAN": 2.48, "PBEsol": 2.62, "RPBE": 2.3, "optB86b-vdW": 2.42}, {"member": "Pt"}, {"member": "Au", "r²SCAN": 0.42, "PBEsol": 0.58, "RPBE": 0.39, "optB86b-vdW": 0.47}]}, {"quantity": "the activation energy with equilibrium vacancies, in eV", "methods_and_checks": [{"for": ["Al", "Ti", "Cu", "Zr", "Nb", "Mo", "Ru", "Rh", "Ag", "Ta", "W", "β-W", "Re", "Os", "Ir", "Au"], "about": "Calculated in the DFT code at 0 K, at r²SCAN's structures, which began from a learned potential's search. The other methods are single points. In metals, solutes' activation energies by vacancies were on average 6% off the measured ones, and their differences 74%. That misses our mark for the differences."}, {"for": ["V", "Co", "fcc Co", "Ni", "Pd", "Pt"], "about": "The other methods are single points. In metals, solutes' activation energies by vacancies were on average 6% off the measured ones, and their differences 74%. That misses our mark for the differences."}], "members": [{"member": "Al", "r²SCAN": 1.16, "PBEsol": 1.08, "RPBE": 0.88, "optB86b-vdW": 0.86}, {"member": "Ti", "note": "Its own record lists a doubt.", "r²SCAN": 2.52, "PBEsol": 2.44, "RPBE": 2.35, "optB86b-vdW": 2.41}, {"member": "V"}, {"member": "Co"}, {"member": "fcc Co"}, {"member": "Ni"}, {"member": "Cu", "r²SCAN": 1.34, "PBEsol": 1.46, "RPBE": 1.1, "optB86b-vdW": 1.31}, {"member": "Zr", "r²SCAN": 2.85, "PBEsol": 2.62, "RPBE": 2.57, "optB86b-vdW": 2.63}, {"member": "Nb", "r²SCAN": 2.72, "PBEsol": 2.81, "RPBE": 2.55, "optB86b-vdW": 2.76}, {"member": "Mo", "r²SCAN": 4.14, "PBEsol": 3.99, "RPBE": 3.7, "optB86b-vdW": 3.86}, {"member": "Ru", "r²SCAN": 4.28, "PBEsol": 4.56, "RPBE": 3.94, "optB86b-vdW": 4.36}, {"member": "Rh", "r²SCAN": 3.17, "PBEsol": 3.63, "RPBE": 2.91, "optB86b-vdW": 3.38}, {"member": "Pd"}, {"member": "Ag", "r²SCAN": 1.22, "PBEsol": 1.48, "RPBE": 0.96, "optB86b-vdW": 1.39}, {"member": "Ta", "note": "Its own record lists a doubt.", "r²SCAN": 3.09, "PBEsol": 3.19, "RPBE": 2.87, "optB86b-vdW": 3.12}, {"member": "W", "r²SCAN": 5.05, "PBEsol": 4.85, "RPBE": 4.52, "optB86b-vdW": 4.7}, {"member": "β-W", "r²SCAN": 5.93, "PBEsol": 5.78, "RPBE": 5.47, "optB86b-vdW": 5.62}, {"member": "Re", "note": "Its own record lists a doubt.", "r²SCAN": 4.0, "PBEsol": 4.34, "RPBE": 3.85, "optB86b-vdW": 4.17}, {"member": "Os", "r²SCAN": 5.45, "PBEsol": 5.73, "RPBE": 5.08, "optB86b-vdW": 5.45}, {"member": "Ir", "r²SCAN": 3.78, "PBEsol": 4.17, "RPBE": 3.43, "optB86b-vdW": 3.87}, {"member": "Pt"}, {"member": "Au", "r²SCAN": 0.76, "PBEsol": 1.15, "RPBE": 0.59, "optB86b-vdW": 1.02}]}, {"quantity": "the binding energy of the lowest pair of the guest and a vacancy, positive where they attract, in eV", "methods_and_checks": [{"for": ["Al", "Ti", "Cu", "Zr", "Nb", "Mo", "Ru", "Rh", "Ag", "Ta", "W", "β-W", "Re", "Os", "Ir", "Au"], "about": "Calculated in the DFT code at 0 K, at r²SCAN's structures, which began from a learned potential's search. The other methods are single points. In metals, solutes' activation energies by vacancies were on average 6% off the measured ones, and their differences 74%. That misses our mark for the differences."}, {"for": ["V", "Co", "fcc Co", "Ni", "Pd", "Pt"], "about": "The other methods are single points. In metals, solutes' activation energies by vacancies were on average 6% off the measured ones, and their differences 74%. That misses our mark for the differences."}], "members": [{"member": "Al", "r²SCAN": 0.29, "PBEsol": 0.2, "RPBE": 0.23, "optB86b-vdW": 0.17}, {"member": "Ti", "note": "Its own record lists a doubt.", "r²SCAN": 0.7, "PBEsol": 0.67, "RPBE": 0.62, "optB86b-vdW": 0.65}, {"member": "V"}, {"member": "Co"}, {"member": "fcc Co"}, {"member": "Ni"}, {"member": "Cu", "r²SCAN": 0.76, "PBEsol": 0.74, "RPBE": 0.64, "optB86b-vdW": 0.67}, {"member": "Zr", "r²SCAN": 0.26, "PBEsol": 0.26, "RPBE": 0.25, "optB86b-vdW": 0.24}, {"member": "Nb", "r²SCAN": 1.03, "PBEsol": 1.02, "RPBE": 0.94, "optB86b-vdW": 0.97}, {"member": "Mo", "r²SCAN": 0.62, "PBEsol": 0.52, "RPBE": 0.59, "optB86b-vdW": 0.5}, {"member": "Ru", "r²SCAN": 0.86, "PBEsol": 0.88, "RPBE": 0.84, "optB86b-vdW": 0.84}, {"member": "Rh", "r²SCAN": 0.47, "PBEsol": 0.53, "RPBE": 0.51, "optB86b-vdW": 0.48}, {"member": "Pd"}, {"member": "Ag", "r²SCAN": 0.19, "PBEsol": 0.17, "RPBE": 0.15, "optB86b-vdW": 0.15}, {"member": "Ta", "note": "Its own record lists a doubt.", "r²SCAN": 1.07, "PBEsol": 1.12, "RPBE": 0.99, "optB86b-vdW": 1.07}, {"member": "W", "r²SCAN": 0.6, "PBEsol": 0.49, "RPBE": 0.55, "optB86b-vdW": 0.45}, {"member": "β-W", "r²SCAN": 2.07, "PBEsol": 2.0, "RPBE": 1.98, "optB86b-vdW": 1.93}, {"member": "Re", "note": "Its own record lists a doubt.", "r²SCAN": 1.13, "PBEsol": 1.11, "RPBE": 1.06, "optB86b-vdW": 1.03}, {"member": "Os", "r²SCAN": 0.87, "PBEsol": 0.86, "RPBE": 0.84, "optB86b-vdW": 0.8}, {"member": "Ir", "r²SCAN": 0.36, "PBEsol": 0.29, "RPBE": 0.35, "optB86b-vdW": 0.3}, {"member": "Pt"}, {"member": "Au", "r²SCAN": 0.09, "PBEsol": 0.09, "RPBE": 0.08, "optB86b-vdW": 0.07}]}]}